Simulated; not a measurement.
{"material": "amorphous SiO₂/largely crystalline HfO₂ with an oxide layer of 75% Dy and 25% Ca", "family": "dipole layers between amorphous silica and largely crystalline hafnia", "design": {"dopant": "Ca", "codopant": "Dy", "share": 75}, "added_cations_1e14_per_cm2": {"Ca": 1.81, "Dy": 5.44}, "method": "Learned potentials made this structure. NEP89 quenched the two films, and PET-MAD relaxed them, and then, with every mass set to 25 u, melted the middle of the stack at 5000 K, held it at 3200 K for 4.5 ps, cooled it to 1400 K in 9 ps and then to 100 K, and relaxed it. r²SCAN in our DFT code at 500 eV (PAW, Γ point, dipole correction) then relaxed it for up to 12 steps, towards 0.12 eV/Å. Atoms tagged 0 stayed where the potentials put them, and those tagged 2 moved as one body. The undoped stacks' and crystalline oxides' values were calculated beforehand in our DFT code, with the same PAW files. A threshold shift is the vacuum step of a blank, which is the same stack with a layer of HfO₂, less this stack's. The learned potential is poor for open 4f shells, so it melted Y in place of Dy, and only the DFT relaxation tells the two apart. There Dy is trivalent, with its 4f electrons held in the core, so their levels are left out of the gap.", "check_against_measurements": "This method missed its check: for six elements, differences between mean shifts were 0.32 V off, where 0.25 was allowed and predicting no change gives 0.44. That supports a large change's direction, and not its size. The other quantities are unchecked. No measured shift was compared for Ca. Measured with Dy alone, in other stacks: about −0.25 V from a 1 nm cap, of which an unknown share reached the interface (Van Elshocht et al., Journal of Vacuum Science and Technology B 27, 209, 2009).", "limits": "There is no silicon channel, gate metal or fixed charge, and the layer was put at the interface by hand. The potentials have no explicit long-range electrostatics. PET-MAD's energies favour large dipoles more than r²SCAN's do, so it probably exaggerates differences between layers. The slab's free faces can set its gap. The melt's height is fixed by an assumed volume for each oxide, which the added thickness mostly repeats.", "note": "This is one small glass. Its step scatters from glass to glass by 0.6 to 1.2 V, depending on the layer, so only the mean of many is a prediction. A state's shares are as our DFT code divides it among the atoms, and another division would give other shares.", "caution": "Some of these results are doubtful; see the notes after them.", "zero_of_the_shifts": "The blank only adds HfO₂ to HfO₂, which should shift nothing, yet its vacuum step lies 0.26 ± 0.05 V from that of the stack with no layer, for an unknown cause. So the zero of these shifts is unsure by about that much, and those from the blank were mostly more negative than the measured ones.", "threshold_shift_of_all_cells_V": {"mean": -0.595, "standard_error": 0.078, "cells": 128, "mean_from_the_stack_with_no_layer": -0.33}, "r2SCAN": {"vacuum_step_hafnia_less_silica_eV": -0.325, "slab_gap_eV": 4.46, "highest_filled_state_shares": {"Si": 0.01, "O": 0.95, "Hf": 0.03, "Dy": 0.01, "Ca": 0.0}, "lowest_empty_state_shares": {"Si": 0.22, "O": 0.66, "Hf": 0.04, "Dy": 0.04, "Ca": 0.03}, "threshold_shift_V": -1.301, "largest_force_left_eV_per_angstrom": 0.079, "dopants": {"Ca": {"effective_coordination_number": 4.68, "oxygen_bond_angstrom": 2.375, "share_of_its_oxygens_on_Si": 0.55, "share_of_its_oxygens_on_Hf": 0.36}, "Dy": {"effective_coordination_number": 5.19, "oxygen_bond_angstrom": 2.259, "share_of_its_oxygens_on_Si": 0.43, "share_of_its_oxygens_on_Hf": 0.57}}, "Si_O_Si_bridges": 42, "oxygens_on_one_Si": 12, "O_O_bonds": 0}, "structure_from_the_learned_potentials": {"cell_angstrom": [10.5, 10.5, 29.0], "elements": "Si Si O O Si O O Si O Si Si Si O O O O Si Si O O O O Si O O O O O Si O Si O O O O O Si O Si O Si O O O O O O O O O Si O Si Si Si Si O Si O O O O O Si Si O O O O O O Si O O O O O O Hf O O O O O Hf O O Hf O Hf O O Hf O O O Hf Hf O Hf Hf O O Hf O O O O Hf Hf O Hf Hf Hf O O O O Hf O O O O O O O Hf O Hf Hf O O Hf O O O O Hf Hf Hf O Hf O O O Dy O Dy O Ca Dy Dy O Ca O O O O O Dy O Dy O", "tags": "1001111011100101110100101010010110101001110001111110100011100001001110101122122121122222211111211212222112122221212111122211111121222121212111221111111111111111111", "positions_angstrom": [[4.086, 4.712, 14.239], [10.06, 7.42, 6.271], [2.42, 7.739, 7.409], [3.714, 8.163, 9.769], [10.475, 9.86, 14.346], [0.559, 3.559, 9.321], [7.726, 3.828, 10.632], [6.4, 3.985, 6.817], [5.917, 10.122, 10.781], [3.111, 1.08, 12.002], [8.356, 2.523, 11.387], [7.18, 6.887, 5.964], [9.618, 8.591, 7.322], [4.135, 4.017, 9.999], [2.889, 2.609, 8.333], [0.7, 9.641, 10.021], [0.486, 3.719, 10.925], [7.38, 4.977, 9.489], [6.654, 5.325, 5.874], [3.01, 3.782, 15.039], [2.307, 5.9, 5.613], [6.117, 7.909, 5.234], [3.348, 4.522, 11.303], [0.992, 3.598, 6.807], [8.056, 6.288, 12.278], [8.722, 7.001, 5.405], [10.378, 5.12, 11.466], [6.251, 1.048, 8.381], [8.091, 9.01, 7.687], [4.279, 4.433, 12.634], [3.432, 8.661, 8.259], [2.396, 0.964, 10.551], [4.709, 1.631, 11.95], [0.709, 1.144, 8.254], [7.778, 2.574, 12.874], [4.889, 4.062, 7.386], [9.271, 6.267, 11.199], [2.571, 5.163, 8.088], [4.986, 8.916, 5.859], [2.002, 8.251, 11.851], [1.647, 0.224, 9.28], [0.818, 1.683, 16.502], [0.806, 8.001, 5.366], [0.138, 6.085, 7.031], [6.625, 2.439, 6.236], [8.315, 4.419, 15.34], [7.926, 1.235, 10.496], [9.97, 7.713, 11.174], [8.621, 6.067, 9.712], [6.067, 5.797, 9.792], [3.316, 7.537, 11.224], [2.778, 10.134, 8.252], [0.548, 8.866, 11.456], [1.266, 2.675, 8.142], [3.678, 4.028, 8.453], [6.469, 0.862, 6.756], [2.854, 6.02, 11.035], [5.314, 0.118, 12.238], [9.988, 2.549, 11.432], [7.447, 4.266, 8.016], [7.717, 10.283, 6.7], [4.834, 8.659, 7.465], [3.55, 8.438, 5.172], [6.924, 0.314, 9.678], [1.484, 5.181, 6.862], [7.299, 7.582, 7.45], [1.997, 3.646, 11.503], [7.724, 9.45, 9.207], [2.264, 1.692, 13.183], [5.354, 0.035, 5.831], [4.64, 7.637, 12.157], [2.321, 7.546, 5.794], [1.315, 7.494, 16.538], [8.06, 3.116, 17.815], [3.628, 4.403, 23.777], [6.073, 7.897, 23.824], [7.948, 0.873, 20.0], [6.393, 6.145, 22.012], [7.51, 0.897, 22.292], [4.978, 4.524, 19.666], [3.672, 6.142, 21.816], [7.477, 6.247, 17.883], [4.947, 0.955, 19.394], [8.927, 9.645, 21.816], [7.51, 4.396, 22.298], [8.881, 7.898, 23.773], [3.627, 0.898, 23.768], [2.261, 7.894, 22.294], [6.068, 0.893, 23.817], [2.319, 1.537, 15.165], [2.487, 9.712, 18.12], [5.034, 9.561, 17.79], [8.623, 9.559, 19.402], [0.008, 2.263, 19.068], [8.874, 0.899, 23.769], [3.743, 10.078, 12.486], [1.244, 8.05, 18.435], [10.175, 6.145, 23.401], [6.009, 8.128, 15.622], [2.261, 4.396, 22.298], [4.926, 9.643, 23.396], [6.392, 2.647, 22.01], [1.147, 9.646, 22.014], [5.414, 0.991, 17.228], [4.012, 0.828, 15.809], [6.072, 4.392, 23.828], [2.141, 6.046, 18.545], [8.92, 2.65, 21.816], [4.924, 6.144, 23.404], [2.258, 0.897, 22.297], [3.671, 2.653, 21.818], [1.066, 4.132, 18.723], [7.513, 7.895, 22.298], [4.011, 2.787, 19.626], [1.142, 6.145, 22.007], [9.922, 7.261, 18.693], [2.519, 2.676, 18.239], [7.738, 7.923, 20.197], [8.668, 2.808, 19.664], [8.879, 4.403, 23.774], [3.674, 9.643, 21.812], [1.141, 2.646, 22.007], [2.464, 0.84, 20.163], [2.482, 4.297, 20.239], [2.462, 8.006, 20.141], [9.945, 4.626, 19.702], [1.358, 0.919, 18.414], [7.746, 9.132, 17.653], [10.174, 9.645, 23.403], [3.859, 6.122, 19.672], [0.823, 7.893, 23.824], [0.817, 0.897, 23.826], [4.923, 2.646, 23.403], [5.071, 2.873, 17.692], [0.822, 4.393, 23.824], [7.533, 4.406, 20.222], [3.63, 7.896, 23.766], [3.906, 9.659, 19.612], [10.172, 2.646, 23.401], [8.553, 6.113, 19.662], [3.619, 6.285, 14.496], [6.012, 7.8, 17.676], [6.397, 9.644, 22.004], [8.92, 6.147, 21.816], [5.004, 7.818, 19.576], [7.284, 4.557, 13.474], [0.0, 9.861, 18.806], [7.668, 9.711, 15.287], [1.499, 10.153, 14.842], [9.646, 6.544, 16.337], [9.106, 2.435, 16.01], [4.364, 8.422, 14.212], [5.58, 4.554, 14.867], [6.528, 7.635, 10.742], [0.047, 9.77, 12.683], [9.604, 8.575, 14.926], [6.118, 9.97, 13.462], [9.434, 0.581, 14.73], [7.116, 1.113, 16.217], [6.372, 4.471, 17.062], [0.577, 4.683, 16.868], [2.525, 5.731, 16.394], [4.655, 6.2, 17.467]]}, "structure_after_r2SCAN": {"cell_angstrom": [10.5, 10.5, 29.0], "elements": "Si Si O O Si O O Si O Si Si Si O O O O Si Si O O O O Si O O O O O Si O Si O O O O O Si O Si O Si O O O O O O O O O Si O Si Si Si Si O Si O O O O O Si Si O O O O O O Si O O O O O O Hf O O O O O Hf O O Hf O Hf O O Hf O O O Hf Hf O Hf Hf O O Hf O O O O Hf Hf O Hf Hf Hf O O O O Hf O O O O O O O Hf O Hf Hf O O Hf O O O O Hf Hf Hf O Hf O O O Dy O Dy O Ca Dy Dy O Ca O O O O O Dy O Dy O", "tags": "1001111011100101110100101010010110101001110001111110100011100001001110101122122121122222211111211212222112122221212111122211111121222121212111221111111111111111111", "positions_angstrom": [[3.953, 4.789, 14.13], [10.06, 7.42, 6.271], [2.42, 7.739, 7.409], [3.7, 8.164, 9.756], [10.231, 9.927, 14.108], [0.532, 3.549, 9.313], [7.63, 3.829, 10.685], [6.4, 3.985, 6.817], [5.786, 10.162, 10.671], [2.956, 1.141, 11.916], [8.309, 2.534, 11.448], [7.18, 6.887, 5.964], [9.618, 8.591, 7.322], [4.176, 4.029, 9.974], [2.889, 2.609, 8.333], [0.718, 9.546, 9.888], [0.455, 3.73, 10.919], [7.382, 4.969, 9.486], [6.654, 5.325, 5.874], [2.796, 3.852, 14.782], [2.307, 5.9, 5.613], [6.117, 7.909, 5.234], [3.345, 4.541, 11.245], [0.992, 3.598, 6.807], [7.963, 6.381, 12.084], [8.722, 7.001, 5.405], [10.342, 5.122, 11.479], [6.251, 1.048, 8.381], [8.091, 9.01, 7.687], [4.318, 4.469, 12.545], [3.432, 8.661, 8.259], [2.256, 1.027, 10.473], [4.548, 1.69, 11.846], [0.709, 1.144, 8.254], [7.73, 2.648, 12.934], [4.889, 4.062, 7.386], [9.245, 6.254, 11.102], [2.571, 5.163, 8.088], [4.986, 8.916, 5.859], [1.934, 8.215, 11.824], [1.616, 0.2, 9.232], [0.32, 1.833, 16.095], [0.806, 8.001, 5.366], [0.138, 6.085, 7.031], [6.625, 2.439, 6.236], [8.256, 4.692, 14.751], [7.856, 1.237, 10.572], [9.956, 7.677, 11.012], [8.71, 5.926, 9.601], [6.105, 5.842, 9.79], [3.271, 7.542, 11.201], [2.778, 10.134, 8.252], [0.506, 8.83, 11.336], [1.266, 2.675, 8.142], [3.678, 4.028, 8.453], [6.469, 0.862, 6.756], [2.84, 6.025, 10.959], [5.144, 0.17, 12.107], [9.938, 2.577, 11.441], [7.447, 4.266, 8.016], [7.717, 10.283, 6.7], [4.834, 8.659, 7.465], [3.55, 8.438, 5.172], [6.902, 0.328, 9.684], [1.484, 5.181, 6.862], [7.299, 7.582, 7.45], [1.991, 3.679, 11.444], [7.726, 9.477, 9.206], [2.032, 1.744, 13.031], [5.354, 0.035, 5.831], [4.572, 7.704, 12.136], [2.321, 7.546, 5.794], [1.026, 7.652, 16.02], [7.663, 3.283, 17.291], [3.132, 4.596, 23.274], [5.578, 8.091, 23.322], [7.459, 1.106, 19.533], [5.897, 6.339, 21.51], [7.014, 1.091, 21.79], [4.484, 4.621, 19.079], [3.176, 6.336, 21.313], [7.05, 6.429, 17.462], [4.534, 1.0, 19.016], [8.431, 9.838, 21.313], [7.015, 4.59, 21.796], [8.385, 8.091, 23.27], [3.131, 1.092, 23.265], [1.766, 8.088, 21.791], [5.572, 1.086, 23.314], [2.04, 1.686, 14.991], [1.977, 9.907, 17.64], [4.465, 9.615, 17.315], [8.16, 9.802, 19.036], [-0.415, 2.43, 18.725], [8.379, 1.093, 23.266], [3.573, 10.134, 12.345], [0.781, 8.21, 17.888], [9.679, 6.338, 22.899], [5.719, 8.207, 15.342], [1.766, 4.59, 21.796], [4.431, 9.836, 22.893], [5.896, 2.841, 21.507], [0.651, 9.839, 21.512], [5.155, 0.991, 16.848], [3.76, 0.863, 15.415], [5.576, 4.586, 23.325], [1.641, 6.204, 18.103], [8.425, 2.844, 21.313], [4.428, 6.337, 22.901], [1.762, 1.091, 21.794], [3.176, 2.847, 21.315], [0.621, 4.257, 18.248], [7.017, 8.088, 21.795], [3.51, 2.814, 19.131], [0.647, 6.338, 21.504], [9.476, 7.405, 18.118], [2.068, 2.791, 17.687], [7.264, 8.108, 19.691], [8.231, 3.015, 19.157], [8.383, 4.596, 23.271], [3.179, 9.836, 21.309], [0.646, 2.839, 21.504], [2.016, 1.068, 19.663], [2.033, 4.437, 19.734], [1.945, 8.181, 19.636], [9.506, 4.799, 19.222], [0.814, 1.062, 17.955], [7.17, 9.476, 17.333], [9.678, 9.838, 22.9], [3.365, 6.267, 19.194], [0.328, 8.086, 23.321], [0.322, 1.091, 23.323], [4.428, 2.839, 22.9], [4.624, 2.81, 17.302], [0.326, 4.587, 23.321], [7.05, 4.612, 19.662], [3.135, 8.089, 23.264], [3.398, 9.791, 19.137], [9.677, 2.839, 22.898], [8.169, 6.32, 19.177], [3.417, 6.346, 14.239], [5.611, 7.959, 17.388], [5.902, 9.837, 21.502], [8.425, 6.341, 21.313], [4.52, 7.978, 19.224], [6.948, 4.689, 13.166], [-0.505, 10.008, 18.336], [7.412, 9.769, 15.01], [1.22, 10.273, 14.664], [9.23, 6.498, 15.778], [8.632, 2.584, 15.356], [4.016, 8.559, 14.14], [5.401, 4.641, 14.833], [6.442, 7.708, 10.769], [-0.073, 9.792, 12.459], [9.341, 8.642, 14.653], [5.955, 10.035, 13.301], [9.132, 0.612, 14.34], [6.793, 1.23, 15.748], [5.798, 4.594, 17.121], [0.213, 4.799, 16.391], [2.108, 5.85, 15.988], [4.178, 6.403, 17.138]]}, "notes_on_the_results": {"known_limit": "Where our DFT code holds a lanthanide's 4f shell in the core, it uses pslibrary's PAW files with an added f projector. That projector was set by agreement with VASP, so a repeat in VASP isn't wholly independent. "}, "run_times": ["melt and quench of 2 cells with the learned potential PET-MAD, 64 runs (163 atoms): 2,611 to 8,496 s each on 4 vCPUs (AMD EPYC, Intel Xeon).", "r²SCAN relaxation in our DFT code, 128 runs (163 atoms): 133 to 1,072 s each on 16 vCPUs (AMD EPYC, Intel Xeon).", "HSE06 single point in our DFT code, 4 runs (163 atoms): 507 to 1,267 s each on 16 vCPUs (AMD EPYC, Intel Xeon)."]}